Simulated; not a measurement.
{"fragment": "CH2NH", "formula": "CH3N", "face": "Rh(111)", "about": "Part of a network of reactions for the thermal atomic layer deposition of Rh on itself. The slab was cut from the crystal at rev-vdW-DF2's lattice (a = 3.811 Å), and is 6.6 Å thick, with its lowest 50% of atoms held. In rev-vdW-DF2's tests of this slab with Cl, CO and an adatom, a finer k-mesh than the energies' moved an energy of adsorption by up to 0.01 eV (0.6%), a wider cell (where the site was the same) by 0.04 eV (2.1%), and more held layers by 0.06 eV (3.0%), where the percentages are of those energies' mean size. The clean slab has no moment in rev-vdW-DF2, but r²SCAN+rVV10 has a magnetic state that is 3 meV an atom lower, which isn't used.", "method": "Plane-wave PAW DFT. rev-vdW-DF2 made the structures and vibrations, from starts that learned potentials proposed, and r²SCAN+rVV10, optB88-vdW and RPBE are single points on those structures. optB88-vdW is close kin to rev-vdW-DF2, so their agreement shows little, and RPBE has no dispersion, so it binds large fragments too weakly. A star marks what is adsorbed. Each fragment is alone in its cell on a clean face, where a film that grows is crowded and rough. Energies are electronic, with no zero-point energy unless they say so. The slab is Rh64, with its lowest 32 atoms held, in a cell of 1.01 nm² by 22.5 Å, with a dipole correction. Its k-mesh is 2×2 shifted for structures and 3×3 shifted for energies, which are extrapolated from a Gaussian smearing of 0.2 eV. Each energy had a search for lower electronic states. rev-vdW-DF2's also tested for a magnet, and the other methods have spin only where it found one. Free molecules and solids were relaxed in rev-vdW-DF2 too, in cells and meshes of their own, and each method has one cutoff for them and the slab. Atoms count as bonded within 1.22 times the sum of their covalent radii plus 0.1 Å, and hollows of different stacking aren't told apart. Wavenumbers are with the slab held still, so by the reduced mass the stretch of a bond to one of its atoms is too low, by up to about half where that atom is much the lighter.", "search": "The learned potential PET-MAD relaxed 40 starts, which were made by docking it at random sites. It then tried 16 changes to the lowest. Another learned potential relaxed 96 more starts. DFT relaxed 3 of the proposed structures.", "known_errors": ["Against 9 binding energies of H, O and small molecules on Ru, Rh and Ir, derived from measurements, the mean absolute error was 0.33 eV (29% of the mean size) in rev-vdW-DF2, 0.49 (43%) in r²SCAN+rVV10, 0.33 (29%) in optB88-vdW and 0.29 (25%) in RPBE. In rev-vdW-DF2, all of them were too strong. RPBE's error is mostly that of NH₃ and two alkanes, which it binds too weakly or not at all. In rev-vdW-DF2, 7 differences between them of over 0.2 eV (0.61 on average) were 25% off, and 100% had the right sign. So rev-vdW-DF2 missed our pass mark (0.2 eV and 25%, with differences under 50% off and 85% right in sign). Trends between faces are barely tested. No measured case had a halogen, a precursor or a large ligand, or was on Mo or a compound.", "A random 75 early fragments were searched again, about three times as hard and from another seed. In rev-vdW-DF2 that found a state over 0.1 eV lower (3% of a mean formation energy) in 6 of them, by at most 0.8 eV. The larger ones among them had had about 50 to 65 starts on PET-MAD, where later ones have 112."], "adsorption_energy_eV": {"reaction": "CH2NH(g) → CH2NH*", "rev-vdW-DF2": -1.72, "r²SCAN+rVV10": -1.96, "optB88-vdW": -1.65, "RPBE": -0.81, "range": "1.15 eV, 75% of their mean size (0.31 eV without RPBE)", "signs": "agree"}, "formation_energy_eV": {"reaction": "CH4(g) + NH3(g) → CH2NH* + 2 H2(g)", "rev-vdW-DF2": 0.69, "r²SCAN+rVV10": 0.73, "optB88-vdW": 0.7, "RPBE": 1.65, "range": "0.96 eV, 102% of their mean size (0.04 eV without RPBE)", "signs": "agree"}, "desorption": {"about": "Whole, by detailed balance with an ideal gas, assuming that every collision sticks with no barrier, on 15 sites a nm². It may react sooner. The adsorbate's atoms vibrate harmonically on a rigid slab, with imaginary modes and those under 50 cm⁻¹ raised to that, which understates the entropy of what is loosely bound.", "°C": [200, 300, 400], "rev-vdW-DF2_zero_point_change_on_adsorbing_eV": 0.06, "free_energy_of_adsorption_at_10_Pa_eV": {"rev-vdW-DF2": [-0.38, -0.11, 0.16], "r²SCAN+rVV10": [-0.62, -0.35, -0.08], "optB88-vdW": [-0.31, -0.04, 0.23], "RPBE": [0.53, 0.8, 1.07]}, "log10_rate_constant_per_s": {"rev-vdW-DF2": [0.1, 3.2, 5.3], "r²SCAN+rVV10": [-2.4, 1.1, 3.5], "optB88-vdW": [0.9, 3.8, 5.8], "RPBE": [9.8, 11.2, 12.1], "range": [12.2, 10.1, 8.6], "range_without_RPBE": [3.3, 2.7, 2.3]}}, "in_rev-vdW-DF2": {"bonded": "C to 1 Rh; N to 2 Rh", "bonds_to_the_slab_Å": {"C1–Rh(s)": [2.08], "N4–Rh(s)": [2.06, 2.06]}, "own_bonds_Å": {"C1–H2": 1.1, "C1–H3": 1.1, "C1–N4": 1.44, "N4–H5": 1.03}, "bader_charge_e": -0.28, "bader_charges_e": {"C1": 0.22, "H2": 0.03, "H3": 0.03, "N4": -0.96, "H5": 0.39}, "work_function_eV": {"clean": 5.43, "with_it": 4.87}, "d_band_centre_of_the_bonded_atoms_when_clean_eV": -1.77, "largest_move_of_a_slab_atom_Å": 0.11, "wavenumbers_cm-1": "188 229 346 464 518 555 663 966 1012 1092 1163 1397 2909 2976 3328", "poses_and_their_eV_above_it_on_the_structures_mesh": [["C to 1 Rh; N to 2 Rh", 0.0], ["C to 2 Rh; H to 1 Rh; N to 2 Rh", 0.3], ["C to 1 Rh; N to 2 Rh", 0.31]], "structure_Å": "C1 0.00 0.00 2.01; H2 0.72 0.64 2.54; H3 -0.19 -0.95 2.54; N4 -1.20 0.70 1.64; H5 -1.81 1.05 2.38; Rh(s) 0.70 -0.40 0.09; Rh(s) -2.05 -0.35 0.09; Rh(s) -0.72 1.96 0.09"}, "run_times": ["a search for a fragment's poses with the learned potential PET-MAD (69 atoms): 109 s on 16 vCPUs (Intel Xeon).", "relaxations with a learned potential, and not DFT (69 atoms): 13 s on one shared H100.", "rev-vdW-DF2 relaxation of a slab, 4 runs (64 to 69 atoms): 27 to 130 s each on 16 vCPUs (AMD EPYC).", "rev-vdW-DF2 single point on a slab, with a search for lower electronic states, 3 runs (64 to 69 atoms): 21 to 340 s each on 16 vCPUs (AMD EPYC).", "r²SCAN+rVV10 single point on a slab, with a search for lower electronic states, 2 runs (64 to 69 atoms): 103 to 254 s each on 16 vCPUs (AMD EPYC).", "optB88-vdW single point on a slab, with a search for lower electronic states, 2 runs (64 to 69 atoms): 43 to 75 s each on 16 vCPUs (AMD EPYC).", "RPBE single point on a slab, with a search for lower electronic states, 2 runs (64 to 69 atoms): 26 to 40 s each on 16 vCPUs (AMD EPYC).", "rev-vdW-DF2 force constants of an adsorbate by finite differences in the DFT code (69 atoms): 474 s on 16 vCPUs (AMD EPYC)."]}